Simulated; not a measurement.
{"series": "Loss of Me from InMeₙCl₃₋ₙ as a radical, in the gas", "what_changes": "the number of Me ligands, n", "about": "These values are gathered from the members' own records, and the series may have further members that aren't given here. A pair of members is compared in the methods that have both. The methods disagree on it if two put it in opposite orders, each by more than any stated margin, and it's otherwise too close to tell if one is within that margin. Signs are counted likewise. A percentage is null where the mean size is within the margin. Agreement between methods doesn't show that they're right.", "quantities": [{"quantity": "the reaction's enthalpy at 298 K, in kJ/mol", "methods_and_checks": ["Single points, in Gaussian bases, on PBE0-D3(BJ) structures, with shared vibrational and spin–orbit terms. CCSD(T) is in a triple-zeta basis, with MP2's correction to quadruple zeta. A member may never have been made. The check that follows covers only the members that are marked as within it. On 36 measured main-group bond enthalpies (nearly all to H, halogens or alkyls, and none of them to Ga or In), ωB97M-V is off by a mean of 10 kJ/mol (3.1%), and passes the marks that were set beforehand."], "members": [{"member": "InMeCl2", "ωB97M-V": 266.8, "PBE0-D3(BJ)": 253.5, "r²SCAN-D4": 237.2, "ωB97M(2)": 268.3, "CCSD(T)": 263.1}, {"member": "InMe2Cl", "ωB97M-V": 266.0, "PBE0-D3(BJ)": 252.3, "r²SCAN-D4": 234.4, "ωB97M(2)": 266.8, "CCSD(T)": 260.7}, {"member": "InMe3", "ωB97M-V": 269.9, "PBE0-D3(BJ)": 256.8, "r²SCAN-D4": 239.1, "ωB97M(2)": 270.3, "CCSD(T)": 265.6}], "agreement": {"margin": 4.0, "all methods": {"on_each_member's_sign": {"agree": 3, "disagree": 0}, "on_each_pair's_order": {"agree": 0, "disagree": 0, "too_close_to_tell": 3}}, "PBE0-D3(BJ) against ωB97M-V": {"on_each_member's_sign": {"agree": 3, "disagree": 0}, "on_each_pair's_order": {"agree": 0, "disagree": 0, "too_close_to_tell": 3}, "mean_difference": -13.4, "mean_absolute_difference_as_percent_of_the_mean_size": 5.0, "mean_absolute_difference_in_changes_between_members_as_percent_of_their_mean_size": null}, "r²SCAN-D4 against ωB97M-V": {"on_each_member's_sign": {"agree": 3, "disagree": 0}, "on_each_pair's_order": {"agree": 0, "disagree": 0, "too_close_to_tell": 3}, "mean_difference": -30.7, "mean_absolute_difference_as_percent_of_the_mean_size": 11.5, "mean_absolute_difference_in_changes_between_members_as_percent_of_their_mean_size": null}, "ωB97M(2) against ωB97M-V": {"on_each_member's_sign": {"agree": 3, "disagree": 0}, "on_each_pair's_order": {"agree": 0, "disagree": 0, "too_close_to_tell": 3}, "mean_difference": 0.9, "mean_absolute_difference_as_percent_of_the_mean_size": 0.3, "mean_absolute_difference_in_changes_between_members_as_percent_of_their_mean_size": null}, "CCSD(T) against ωB97M-V": {"on_each_member's_sign": {"agree": 3, "disagree": 0}, "on_each_pair's_order": {"agree": 0, "disagree": 0, "too_close_to_tell": 3}, "mean_difference": -4.43, "mean_absolute_difference_as_percent_of_the_mean_size": 1.7, "mean_absolute_difference_in_changes_between_members_as_percent_of_their_mean_size": null}}}, {"quantity": "the length of the bond that breaks, in Å", "methods_and_checks": ["Relaxed in PBE0-D3(BJ), in the DFT code. On 33 measured gas-phase bond lengths, PBE0-D3(BJ) is off by a mean of 0.009 Å (0.5%), and passes the marks that were set beforehand."], "members": [{"member": "InMeCl2", "PBE0-D3(BJ)": 2.126}, {"member": "InMe2Cl", "PBE0-D3(BJ)": 2.135}, {"member": "InMe3", "PBE0-D3(BJ)": 2.166}]}]}